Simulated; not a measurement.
{"formula": "Cu3Nb2O8", "space_group": "P-1", "property": "Bader charges", "method": {"name": "r²SCAN+U (U = 3 eV on Cu), with Bader's analysis of the density", "program": "our DFT code", "known_error": "In our tests on over 100 crystals, our DFT code's and VASP's mean charges of an element differed by 0.01 e in the median, and by about 0.3 e at most, in perchlorates, where our DFT code's match a calculation with all the electrons."}, "notes": ["Sites are numbered by element in the order of the structure's list, and are given only where an element's atoms differ by 0.05 e or more.", "A Bader charge is not an oxidation state: in a salt it's usually smaller, and in an alloy it also counts how the atoms share the space.", "Our own script averages the atoms' charges, and gives any maximum of the density on a bond between two like atoms of a non-metal or metalloid to those atoms.", "The remaining notes are on the crystal's structure and ground state.", "A crystal with this formula and space group has been made, but this one began from another, predicted structure, and needn't have the same arrangement of atoms.", "In our tests on ten oxides and oxychlorides of divalent Cu, the gap in r²SCAN with a U missed measured ones by 0.4 eV on average, and was from 1.0 too narrow to 0.4 too wide.", "r²SCAN+U can choose the wrong magnetic order, or give one to a crystal that really has none."], "caution": "The crystal's structure or ground state is in some doubt; see the notes after the results.", "values": {"mean_charges_e": {"Cu": 1.28, "Nb": 2.77, "O": -1.17}, "charges_of_unlike_sites_e": {"O1": -1.14, "O2": -1.23, "O3": -1.24, "O4": -1.08}, "mean_basin_volumes_Å3": {"Cu": 10.0, "Nb": 9.9, "O": 14.0}}, "structure": {"cell": {"a": 5.047, "b": 5.664, "c": 6.993, "alpha": 61.17, "beta": 83.27, "gamma": 68.1}, "sites": [["Cu", "1a", 0, 0, 0], ["Cu", "2i", 0.4929, -0.012, 0.2912], ["Nb", "2i", 0.2565, 0.5331, 0.8153], ["O", "2i", 0.3872, 0.7833, 0.5782], ["O", "2i", 0.1014, 0.2177, 0.1348], ["O", "2i", 0.3875, 0.7561, -0.0083], ["O", "2i", 0.1725, 0.3363, 0.7067]], "relaxed_in": "r²SCAN+U (U = 3 eV on Cu)", "starting_structure": "a calculated one from the Open Quantum Materials Database"}, "ground_state": {"method": "r²SCAN+U", "program": "our DFT code", "energy_above_hull_meV_per_atom": 71, "magnetic_order": "antiferromagnetic"}, "notes_on_the_results": {"notes": ["The remaining notes are on the crystal's structure and ground state.", "The crystal's relaxation moved far from the starting structure.", "Another structure of this formula, one from the Materials Project in space group P-1 too but with its atoms arranged differently, lies 57 meV per atom below the crystal."]}, "run_times": {"this_property": ["Our DFT code, r²SCAN+U single point with Bader charges (26 atoms, 128 k-points, spin-polarised): 84 s on 16 vCPUs (AMD EPYC)."]}}